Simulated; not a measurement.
{"formula": "Li8SnO6", "space_group": "R-3", "property": "effective masses", "method": {"name": "r²SCAN without spin–orbit coupling or phonons, as the bare bands' conductivity masses, averaged over each edge's carriers at 300 K", "program": "The DFT code and BoltzTraP2 26.3.1", "known_error": "We have no test on bands as narrow as its holes', whose masses depend strongly on the functional, and whose real carriers often hop as small polarons, while in our tests the electrons' masses of 12 semiconductors were 8% off HSE06's."}, "notes": ["A carrier's mass is the harmonic mean over directions.", "The distance to the next band is the least at one k-point, among the states within 0.1 eV of the edge.", "Coordinates of k are in the reciprocal axes of the conventional cell.", "The remaining notes are on the crystal's structure and ground state.", "The gap in r²SCAN is typically 20 to 30% too narrow, by our tests."], "structure": {"cell": {"a": 5.44, "c": 15.24}, "sites": [["Li", "6c", 0, 0, 0.3449], ["Li", "18f", -0.0195, 0.3552, 0.1205], ["Sn", "3a", 0, 0, 0], ["O", "18f", -0.0125, 0.3039, 0.9188]], "relaxed_in": "r²SCAN", "starting_structure": "a measured one from the Crystallography Open Database"}, "values": {"electron_mass_mₑ": 0.64, "electron_masses_by_direction_mₑ": {"in the ab plane": 0.68, "along c": 0.58}, "electron_density_of_states_mass_mₑ": 0.63, "effective_density_of_conduction_states_at_300_K_per_cm3": 1.3e+19, "conduction_bottom_at": "Γ", "distance_to_the_next_conduction_band_eV": 3.5, "hole_mass_mₑ": 3.1, "hole_masses_by_direction_mₑ": {"in the ab plane": 2.5, "along c": 6.0}, "hole_density_of_states_mass_mₑ": 11, "effective_density_of_valence_states_at_300_K_per_cm3": 9.4e+20, "valence_top_at": "near k = (0.17, −0.09, 0.79)", "distance_to_the_next_valence_band_eV": 0.0}, "ground_state": {"method": "r²SCAN", "program": "dft", "energy_above_hull_meV_per_atom": 0, "magnetic_order": "none"}, "run_times": {"this_property": ["r²SCAN single point with band energies, 2 runs (15 atoms, 81 k-points): 6 s (bands at 1 k-point) and 8 s (bands at 74 k-points) on 4 vCPUs (AMD EPYC).", "r²SCAN single point with band energies, 4 runs (15 atoms, 81 k-points): from 6 s (bands at 320 k-points) to 9 s (bands at 265 k-points) on 16 vCPUs (AMD EPYC), summing to 29 s.", "BoltzTraP2, band interpolation and Boltzmann transport (15 atoms, 7 bands, 580 irreducible k-points): 11 s on 4 vCPUs (AMD EPYC).", "Together these used 9.4 vCPU-minutes."]}}